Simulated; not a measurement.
{"formula": "Cu2Zn8Al", "space_group": "C2/m", "property": "Bader charges", "method": {"name": "r²SCAN, with Bader's analysis of the density", "program": "our DFT code", "known_error": "In our tests on over 100 crystals, our DFT code's and VASP's mean charges of an element differed by 0.01 e in the median, and by about 0.3 e at most, in perchlorates, where our DFT code's match a calculation with all the electrons."}, "notes": ["Sites are numbered by element in the order of the structure's list, and are given only where an element's atoms differ by 0.05 e or more.", "A Bader charge is not an oxidation state: in a salt it's usually smaller, and in an alloy it also counts how the atoms share the space.", "Our own script averages the atoms' charges, and gives any maximum of the density on a bond between two like atoms of a non-metal or metalloid to those atoms.", "Electrons between the atoms, as in an electride, count as an atom's unless the density has a maximum there."], "values": {"mean_charges_e": {"Cu": -0.16, "Zn": -0.06, "Al": 0.83}, "charges_of_unlike_sites_e": {"Zn1": 0.04, "Zn2": -0.07, "Zn3": -0.05, "Zn4": -0.18}, "mean_basin_volumes_Å3": {"Cu": 13.2, "Zn": 14.1, "Al": 11.8}}, "structure": {"cell": {"a": 13.408, "b": 3.762, "c": 6.152, "beta": 102.99}, "sites": [["Cu", "4i", 0.2736, 0, 0.3595], ["Zn", "4i", 0.0977, 0, 0.4678], ["Zn", "4i", 0.1829, 0, 0.9141], ["Zn", "4i", 0.3571, 0, 0.7958], ["Zn", "4i", 0.4545, 0, 0.2742], ["Al", "2a", 0, 0, 0]], "relaxed_in": "r²SCAN", "starting_structure": "a calculated one from the Alexandria database"}, "ground_state": {"method": "r²SCAN", "program": "our DFT code", "energy_above_hull_meV_per_atom": 79, "magnetic_order": "none"}, "run_times": {"this_property": ["Our DFT code, r²SCAN single point with Bader charges (11 atoms, 588 k-points): 21 s on 16 vCPUs (AMD EPYC)."]}}